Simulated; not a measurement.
{"formula": "Sc4Pt9Al24", "space_group": "P-1", "property": "electric field gradients and quadrupole couplings", "method": {"name": "r²SCAN", "program": "dft", "known_error": "These runs use's own PAW data, which differ from the ground state's."}, "notes": ["The gradients are for atoms at rest. Vzz is the tensor's principal value of largest size. A coupling is the size of eQVzz/h, for the isotope's tabulated quadrupole moment Q (Stone, IAEA, INDC(NDS)-0833, 2021). A site's number counts its element's sites in the structure's order.", "Spin–orbit coupling is left out, which can move the gradients at and beside Pt. In our tests it moved some heavy elements' by next to nothing, and Bi's in Bi₂Se₃ by over half."], "caution": "Some of these results are doubtful; see the notes after them.", "values": {"sites": {"Sc1": {"Vzz_1e21_V_per_m2": 0.78, "asymmetry": 0.02, "isotope": "45Sc", "quadrupole_coupling_size_MHz": 4.15, "highest_NQR_line_MHz": 0.889}, "Sc2": {"Vzz_1e21_V_per_m2": 0.8, "asymmetry": 0.04, "isotope": "45Sc", "quadrupole_coupling_size_MHz": 4.24, "highest_NQR_line_MHz": 0.908}, "Pt1": {"Vzz_1e21_V_per_m2": -9.46, "asymmetry": 0.2, "Vzz_axis": "at 49° to its shortest bond (to Al)"}, "Pt2": {"Vzz_1e21_V_per_m2": -3.01, "asymmetry": 0.81, "Vzz_axis": "towards a neighbouring Al"}, "Pt3": {"Vzz_1e21_V_per_m2": -4.68, "asymmetry": 0.51, "Vzz_axis": "towards a neighbouring Al"}, "Pt4": {"Vzz_1e21_V_per_m2": 5.56, "asymmetry": 0.76, "Vzz_axis": "at 62° to its shortest bond (to Al)"}, "Pt5": {"Vzz_1e21_V_per_m2": -3.18, "asymmetry": 0.8, "Vzz_axis": "towards a neighbouring Al"}, "Al1": {"Vzz_1e21_V_per_m2": -1.28, "asymmetry": 0.08, "isotope": "27Al", "quadrupole_coupling_size_MHz": 4.54, "highest_NQR_line_MHz": 1.36}, "Al2": {"Vzz_1e21_V_per_m2": 1.71, "asymmetry": 0.23, "isotope": "27Al", "quadrupole_coupling_size_MHz": 6.05, "highest_NQR_line_MHz": 1.8}, "Al3": {"Vzz_1e21_V_per_m2": 4.05, "asymmetry": 0.02, "isotope": "27Al", "quadrupole_coupling_size_MHz": 14.4, "highest_NQR_line_MHz": 4.31}, "Al4": {"Vzz_1e21_V_per_m2": -1.75, "asymmetry": 0.87, "isotope": "27Al", "quadrupole_coupling_size_MHz": 6.21, "highest_NQR_line_MHz": 1.68}, "Al5": {"Vzz_1e21_V_per_m2": 2.8, "asymmetry": 0.16, "isotope": "27Al", "quadrupole_coupling_size_MHz": 9.91, "highest_NQR_line_MHz": 2.96}, "Al6": {"Vzz_1e21_V_per_m2": -0.95, "asymmetry": 0.12, "isotope": "27Al", "quadrupole_coupling_size_MHz": 3.36, "highest_NQR_line_MHz": 1.0}, "Al7": {"Vzz_1e21_V_per_m2": -1.28, "asymmetry": 0.04, "isotope": "27Al", "quadrupole_coupling_size_MHz": 4.55, "highest_NQR_line_MHz": 1.37}, "Al8": {"Vzz_1e21_V_per_m2": 4.07, "asymmetry": 0.02, "isotope": "27Al", "quadrupole_coupling_size_MHz": 14.4, "highest_NQR_line_MHz": 4.33}, "Al9": {"Vzz_1e21_V_per_m2": 1.72, "asymmetry": 0.22, "isotope": "27Al", "quadrupole_coupling_size_MHz": 6.09, "highest_NQR_line_MHz": 1.81}, "Al10": {"Vzz_1e21_V_per_m2": -1.78, "asymmetry": 0.93, "isotope": "27Al", "quadrupole_coupling_size_MHz": 6.31, "highest_NQR_line_MHz": 1.69}, "Al11": {"Vzz_1e21_V_per_m2": 4.11, "asymmetry": 0.02, "isotope": "27Al", "quadrupole_coupling_size_MHz": 14.6, "highest_NQR_line_MHz": 4.37}, "Al12": {"Vzz_1e21_V_per_m2": -1.8, "asymmetry": 0.86, "isotope": "27Al", "quadrupole_coupling_size_MHz": 6.39, "highest_NQR_line_MHz": 1.73}}}, "structure": {"cell": {"a": 7.417, "b": 7.42, "c": 12.964, "alpha": 79.09, "beta": 84.51, "gamma": 60.08}, "sites": [["Sc", "2i", 0.0007, 0.7326, 0.8085], ["Sc", "2i", 0.3317, 0.0625, 0.8085], ["Pt", "1a", 0, 0, 0], ["Pt", "2i", 0.0086, 0.1117, 0.6395], ["Pt", "2i", 0.3247, 0.4542, 0.6381], ["Pt", "2i", 0.3285, 0.3285, -0.0001], ["Pt", "2i", 0.3334, 0.2043, 0.3605], ["Al", "2i", -0.0005, 0.8136, 0.5603], ["Al", "2i", 0.0033, 0.3526, 0.9425], ["Al", "2i", 0.0042, 0.5582, 0.3229], ["Al", "2i", 0.127, 0.8119, 0.1839], ["Al", "2i", 0.3299, 0.6865, 0.9502], ["Al", "2i", 0.3324, 0.5211, 0.4376], ["Al", "2i", 0.3333, 0.1465, 0.5602], ["Al", "2i", 0.3346, 0.8871, 0.3232], ["Al", "2i", 0.3336, 0.9841, 0.0574], ["Al", "2i", 0.3361, 0.3943, 0.1827], ["Al", "2i", 0.3374, 0.7703, 0.6758], ["Al", "2i", 0.4542, 0.3969, 0.8168]], "relaxed_in": "r²SCAN", "starting_structure": "a guess, made by putting other elements into another crystal's structure, and relaxing or resizing it with learned potentials"}, "ground_state": {"method": "r²SCAN", "program": "dft", "energy_above_hull_meV_per_atom": 0, "magnetic_order": "none"}, "notes_on_the_results": {"notes": ["At Pt2, a coarser mesh of k-points changes the gradient by 19%.", "At Pt3, a coarser mesh of k-points changes the gradient by 10%.", "At Pt5, a coarser mesh of k-points changes the gradient by 16%.", "By Löwdin's projections in the DFT code, Pt1's d orbitals hold 9.00 electrons, and dxy + dx²−y² − (dxz + dyz)/2 − dz² is +0.04, with z along the axis of Vzz; Pt3's d orbitals hold 9.00 electrons, and dxy + dx²−y² − (dxz + dyz)/2 − dz² is +0.01, with z along the axis of Vzz; Pt4's d orbitals hold 8.99 electrons, and dxy + dx²−y² − (dxz + dyz)/2 − dz² is −0.02, with z along the axis of Vzz. These counts move charge from anions to cations, so they compare only between sites with like neighbours, and to about 0.03 electron. A positive imbalance makes Vzz more positive, but uneven p orbitals, which aren't counted, often outweigh it.", "The gradient at Pt1, Pt2, Pt3, Pt4 and Pt5 is what is left of large parts that cancel.", "At Sc1, Sc2, Al1, Al2, Al3, Al4, Al5, Al6, Al7, Al8, Al9, Al10, Al11 and Al12, a coarser mesh of k-points may change the gradient by up to a quarter, or by 0.04 × 10²¹ V/m² where it is small.", "We haven't compared a gradient at Pt1, Pt2, Pt3, Pt4 and Pt5 with measurement, so the known error doesn't cover it.", "Where the asymmetry is near 1, Vzz's sign and axis say little."]}, "run_times": {"this_property": ["r²SCAN single point with electric field gradients (37 atoms, 196 k-points): 1.9 min on 16 vCPUs (Intel Xeon).", "r²SCAN single point with electric field gradients on a coarser k-mesh as a check (37 atoms, 108 k-points): 45 s on 16 vCPUs (Intel Xeon).", "r²SCAN single point (37 atoms, 168 k-points): 56 s on 16 vCPUs (AMD EPYC).", "Together these used 57 vCPU-minutes."]}}